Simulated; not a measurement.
{"formula": "CuMg30AlO32", "space_group": "P4/mmm", "property": "effective masses", "method": {"name": "r²SCAN without spin–orbit coupling or phonons, as the bare bands' conductivity masses, averaged over each edge's carriers at 300 K", "program": "The DFT code and BoltzTraP2 26.3.1"}, "notes": ["A carrier's mass is the harmonic mean over directions.", "The distance to the next band is the least at one k-point, among the states within 0.1 eV of the edge.", "A density-of-states mass gives the effective density of states at 300 K, and can lie under the conductivity mass where a band isn't parabolic.", "Values are capped at 50 mₑ. A heavier mass is only rough, and the interpolation's noise can make it far too light.", "The calculated cell is nearly 32 copies of a smaller one. That folds the bands, so the next band can be the same one, brought from another wavevector.", "The remaining notes are on the crystal's structure and ground state.", "r²SCAN binds monovalent Cu in oxides too weakly against divalent Cu and the metal, by about 0.1 eV for each Cu atom in our test against measurement. So it makes Cu₂O unstable against CuO and Cu, though the real one is stable.", "r²SCAN puts Cu's and Ag's filled d levels too high, so such a compound's gap is typically 0.8 to 1.5 eV too narrow, and can close."], "caution": "Some of these results are doubtful; see the notes after them.", "structure": {"cell": {"a": 8.395, "c": 8.43}, "sites": [["Cu", "1a", 0, 0, 0], ["Mg", "1c", 0.5, 0.5, 0], ["Mg", "1d", 0.5, 0.5, 0.5], ["Mg", "2e", 0, 0.5, 0.5], ["Mg", "2f", 0, 0.5, 0], ["Mg", "4j", 0.2481, 0.2481, 0], ["Mg", "4k", 0.2501, 0.2501, 0.5], ["Mg", "8s", 0.2481, 0, 0.2468], ["Mg", "8t", 0.2496, 0.5, 0.2489], ["Al", "1b", 0, 0, 0.5], ["O", "2g", 0, 0, 0.2806], ["O", "2h", 0.5, 0.5, 0.2514], ["O", "4i", 0, 0.5, 0.2539], ["O", "4l", 0.2594, 0, 0], ["O", "4m", 0.2391, 0, 0.5], ["O", "4n", 0.251, 0.5, 0], ["O", "4o", 0.2485, 0.5, 0.5], ["O", "8r", 0.2494, 0.2494, 0.2504]], "relaxed_in": "r²SCAN", "starting_structure": "a calculated one from the Materials Project"}, "values": {"electron_mass_mₑ": 0.38, "electron_masses_by_direction_mₑ": {"in the ab plane": 0.38, "along c": 0.39}, "electron_density_of_states_mass_mₑ": 0.38, "effective_density_of_conduction_states_at_300_K_per_cm3": 5.9e+18, "distance_to_the_next_conduction_band_eV": 2.24, "hole_mass_mₑ": "over 50", "hole_masses_by_direction_mₑ": {"in the ab plane": "over 50", "along c": "over 50"}, "hole_density_of_states_mass_mₑ": 15, "effective_density_of_valence_states_at_300_K_per_cm3": 1.5e+21, "distance_to_the_next_valence_band_eV": 0.6}, "ground_state": {"method": "r²SCAN", "program": "dft", "energy_above_hull_meV_per_atom": 25, "magnetic_order": "none"}, "notes_on_the_results": {"notes": ["Holes: 54 mₑ in the ab plane and 51000 along c, with a harmonic mean of 81. Their density-of-states mass, with all bands and valleys, is 15.1 mₑ. At the edge's own wavevector, the next band lies 0.65 eV lower. Among the states within 0.1 eV of the edge, that vertical distance falls to about 0.60 eV.", "The gap of these bands, 1.96 eV, is well under HSE06's with spin–orbit coupling, 3.53, so their edges may be other states than the real ones, or have other shapes.", "The remaining notes are on the crystal's structure and ground state.", "Learned potentials relaxed some other structures of this formula and put them higher, and DFT didn't calculate them, so one may still be lower."], "on_the_method": {"known_error": "We have no test on bands as narrow as its holes', whose masses depend strongly on the functional, and whose real carriers often hop as small polarons."}}, "run_times": {"this_property": ["r²SCAN single point with band energies, 6 runs (64 atoms, 3×3×3 k-mesh): from 16 s (bands at 1 k-point) to 2.1 min (bands at 320 k-points) on 16 vCPUs (AMD EPYC), summing to 6.2 min.", "BoltzTraP2, band interpolation and Boltzmann transport (64 atoms, 2 bands, 98 irreducible k-points): 3 s on 4 vCPUs (AMD EPYC).", "Together these used 1.7 vCPU-hours."]}}